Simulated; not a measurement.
{"what": "Modifying a surface, as before an etch: added HCl, on a rearranged form of α-cristobalite SiO₂(101) with NH₂", "coverage": "6 HCl molecules in the cell, which is 3.7 per nm², or 3/2 for each (1×1) cell of the unreconstructed face", "series": "The coverage changes, through 1, 2, 4, 6 and 8 in the cell.", "method": "Plane-wave PAW DFT in our DFT code, with a smooth cutoff centred on 570 eV, a Γ-centred 2×2 mesh, a dipole correction, and Gaussian smearing of 0.02 eV, extrapolated to zero. Slabs and gases were relaxed in r²SCAN+rVV10. RPBE, rev-vdW-DF2 and HSE06 are single points on the r²SCAN+rVV10 structures and lattice, and of those only rev-vdW-DF2 has dispersion. The cell keeps the untreated lattice, so a modified layer can be strained. Energies have no zero-point, thermal or spin–orbit terms, and none is a barrier. Each slab's energy had a search for lower electronic states, spin-polarised ones included (a lighter one in HSE06). Each gas is the lowest of a few shapes, in each functional's own lowest spin, which needn't be the measured ground state.", "starting_surface": "H₂₄N₈O₅₆Si₃₂, over 163.2 Å². The slab was cut from the bulk crystal, with two sheets of tetrahedra. Its lowest layers are held at the bulk's places, and their cut bonds are capped with H. Its top was annealed with the learned potential PET-MAD-S 1.6, and r²SCAN+rVV10 then chose among several forms. Its top sheet keeps the crystal's tilts. In r²SCAN+rVV10 another pattern of tilts is lower, by 9 meV for each NH₂. All that, and any count in its name, describes the surface as it was first made. A further search with nothing added, on learned potentials and then in DFT, found a rearranged form, which is the start here. Its energy against the first, in eV a cell, is -0.12 in r²SCAN+rVV10, +0.04 in RPBE and -0.10 in rev-vdW-DF2. Back bonds broken: none. New ones: none. A real surface needn't have this form.", "search": "Basin hopping with short anneals, on the learned potentials PET-MAD-XS and PET-MAD-S (1.6), which have no spin, tried 11,882 structures, with the added atoms on the surface, in its bonds and beneath it. The lowest from a search that began on the surface as it was first made was a start and a candidate too. The lowest structures at a neighbouring coverage (after a further search) and with other added elements were also tried here, first on a learned potential. The structure shown was missed by this coverage's own search, and found by a further search from a neighbouring coverage's lowest. The surface's own atoms could move, but none was added or lost. A structure didn't count if a molecule had come off (but for a hydride that hydrogen bonds hold), if two like added atoms had bonded, if one lay among the held atoms, or if it stood over 6 Å above the starting top. DFT calculated 21 of them and relaxed 14, with PET-MAD-S choosing the optimiser's steps. The lowest in this cell needn't be the real surface's form, nor one that it can reach.", "known_errors": "This surface's values haven't been checked against measurements. On elemental metals, r²SCAN+rVV10 overbound 14 measured adatoms by a mean 12% of their bonds (0.41 eV), and RPBE erred by 5%. Against nine measured enthalpies of reactions among main-group gases, the bare electronic energies were off by a mean 2% (0.16 eV) in r²SCAN+rVV10, 8% in RPBE, 5% in rev-vdW-DF2 and 2% in HSE06. Against four of tungsten's fluorides, which also lack spin–orbit coupling, r²SCAN+rVV10 overbound by a mean 7% (0.9 eV). Removal energies haven't been checked against measurements, and aren't etch rates. They can jump by several eV between coverages, with how well the hole heals. Of about 1,600 whose remaining atoms another calculation also reached, a fifth were over 10% lower with the rest in its lowest known form. RPBE's removal energies can be far below the others'. In one test each on Si, TiN and HfO₂, relaxing the slabs in RPBE at its own volume raised them by 1, 5 and 19% (up to 0.65 eV), which closed under a fifth of that difference. A second search, twice as hard and from another seed, ended over 0.05 eV a cell above or below the first in 3 of 78 plain overlayers, and in 33 of 76 rebuilt layers. Those 33 differed by a median 3% of the mean reaction energy (0.04 eV), and four by over 10%. On the same structures and one k-point, VASP differed from our DFT code by a mean 0.7% in both 173 reaction energies (0.01 eV) and 100 removal energies (0.03 eV).", "lowest_structure_in_r²SCAN+rVV10": "The added atoms lie on the surface, and break none of its back bonds. Still whole: 0 of the 6 HCl. Formed, and still on the surface: 2 NH₃ (2 bonded to an atom of the surface) and 2 NH₄⁺.", "reaction_energies_eV (negative is downhill)": [{"reaction": "HCl(g) → HCl(surface, split or whole)", "mean_from_the_starting_surface": {"r²SCAN+rVV10": -1.04, "RPBE": -0.67, "rev-vdW-DF2": -0.97, "HSE06": -0.85}, "methods_on_its_sign": "they agree", "mean_from_4_to_6_in_the_cell": {"r²SCAN+rVV10": -1.08, "RPBE": -0.55, "rev-vdW-DF2": -1.0, "HSE06": -0.81}}], "taking_off_an_atom": {"about": "The energy to take one atom of the surface into the gas, alone or with ligands from within 5 Å. PET-MAD-S ranked up to 12 unlike atoms that have enough within that reach, mostly with only their own and the nearest others, and DFT relaxed what the easiest of those left behind. That had no further search, so each value is an upper bound on its reaction's energy in this cell. A lone atom was taken from a modified site. Bonds and moves are net changes, since a like atom can drop into the hole. Only these products were tried.", "from_this_surface": [{"leaves_as": "SiCl₄(g)", "its_unpaired_electrons_in_r²SCAN+rVV10": 0, "energy_eV": {"r²SCAN+rVV10": 5.89, "RPBE": 4.19, "rev-vdW-DF2": 5.51, "HSE06": 5.02}, "methods_on_the_sign": "they agree", "bonds_cut": {"Si–O": 3, "Si–N": 1, "Si–Cl": 2}, "net_bonds_gained_by_the_rest": {"Si–O": 1, "Si–N": 1, "O–H": 2, "N–H": -2}, "its_ligands": "It had none of its 4 ligands, and took 4 from other atoms.", "atoms_tried": 1, "largest_move_of_the_rest_Å": 4.48}, {"leaves_as": "H₂O(g)", "its_unpaired_electrons_in_r²SCAN+rVV10": 0, "energy_eV": {"r²SCAN+rVV10": 4.48, "RPBE": 3.81, "rev-vdW-DF2": 4.2, "HSE06": 4.27}, "methods_on_the_sign": "they agree", "bonds_cut": {"Si–O": 2, "N–H": 2}, "net_bonds_gained_by_the_rest": {"Si–N": 1}, "its_ligands": "It had none of its 2 ligands, and took 2 from other atoms.", "atoms_tried": 12, "largest_move_of_the_rest_Å": 2.8}]}, "the_modified_layer": {"about": "All in r²SCAN+rVV10, as means over each group. For the surface's own atoms, two numbers are the values before and after the modification. Bonds are judged by distance. A back bond joins two of the starting surface's atoms, other than H and terminal groups, and counts as broken once it's 25% longer or another atom has gone into it. ICOHP (more negative for a stronger covalent bond, and not a bond energy) and the bond order ICOBI come from our DFT code's own, still provisional projection, and compare only between bonds of the same elements. Bader's charges are left out where their basins are in doubt. Löwdin's depend on the projection, and show only trends.", "added_atoms": [{"atoms": "4 Cl, held by hydrogen bonds alone", "Bader_charge_e": -0.77, "Löwdin_charge_e": -0.64}, {"atoms": "2 Cl, bonded to 1 Si", "height_over_those_Å": 1.9, "Bader_charge_e": -0.79, "Löwdin_charge_e": -0.25, "Cl–Si": {"length_Å": 2.044, "ICOHP_eV": -7.9, "ICOBI": 0.87}}, {"atoms": "6 H, bonded to 1 N", "height_over_those_Å": 0.23, "Bader_charge_e": 0.47, "Löwdin_charge_e": 0.35, "H–N": {"length_Å": 1.036, "range_Å": [1.01, 1.09], "ICOHP_eV": -8.39, "ICOBI": 0.79}}], "lowest_and_highest_added_atom_over_the_starting_top_Å": [-0.96, 2.91], "mean_distance_to_the_nearest_like_added_atom_Å": {"Cl": 4.28, "H": 2.53}, "the_surface's_atoms": [{"atoms": "2 N, bonded to 1 H of the added atoms", "rise_Å": 0.16, "Bader_charge_e": [-1.61, -1.49], "change_of_Löwdin_charge_e": 0.22}, {"atoms": "2 lifted N, bonded to 2 H of the added atoms", "rise_Å": 2.47, "Bader_charge_e": [-1.6, -1.14], "change_of_Löwdin_charge_e": 0.36}, {"atoms": "2 Si, bonded to 1 Cl of the added atoms", "rise_Å": -0.06, "Bader_charge_e": [3.33, 3.3], "change_of_Löwdin_charge_e": -0.09, "back_bonds_an_atom": {"before": 3.0, "kept": 3.0}, "kept_back_bonds": {"to": "O", "length_Å": [1.621, 1.608], "ICOHP_eV": [-8.91, -8.95], "ICOBI": [0.748, 0.769]}}], "broken_back_bonds_in_the_cell": 0, "held_by_hydrogen_bonds_alone": {"NH₄⁺": 2, "Cl⁻": 4}}, "levels_eV": {"about": "The edges are the highest filled and lowest empty levels on the mesh, from the vacuum over the top face. The whole slab's are often states of its untreated back, so the upper half's take only levels with a third or more of their weight above about the starting slab's middle, and can jump by 1 eV or more as a level crosses that share. They are a thin slab's, which may be surface states, and aren't the bulk's ionisation energy or electron affinity.", "edges": {"r²SCAN+rVV10": {"before": {"whole_slab": [-5.96, -0.47], "upper_half": [-5.96, -0.47]}, "after": {"whole_slab": [-6.54, -1.62], "upper_half": [-6.54, -1.62]}}, "HSE06": {"before": {"whole_slab": [-6.72, -0.58], "upper_half": [-6.72, -0.58]}, "after": {"whole_slab": [-7.15, -1.39], "upper_half": [-7.15, -1.39]}}}, "rise_of_the_vacuum_level_over_the_held_atoms'_potential": {"r²SCAN+rVV10": 1.77, "RPBE": 1.76, "rev-vdW-DF2": 1.73, "HSE06": 1.8}}, "other_structures": {"others_that_r²SCAN+rVV10_relaxed_to_within_0.01_to_0.2_eV_a_cell": 5, "some_with_other_sites_or_bonds (which needn't be the next lowest)": [{"r²SCAN+rVV10_energy_above_this_one_eV_a_cell": 0.15, "added_atoms": "6 H bonded to 1 N; 3 Cl bonded to 1 Si; 3 Cl held by hydrogen bonds alone. Broken bonds of the surface's own: 0."}, {"r²SCAN+rVV10_energy_above_this_one_eV_a_cell": 1.66, "added_atoms": "5 H bonded to 1 N; 4 Cl held by hydrogen bonds alone; 2 Cl bonded to 1 Si; 1 H bonded to 1 O. Broken bonds of the surface's own: 1."}]}, "structure": {"about": "Relaxed in r²SCAN+rVV10, in Cartesian Å, and without its 56 deepest atoms.", "cell": [[12.857, 0.0, 0.0], [-2.052, 12.692, 0.0], [0.0, 0.0, 29.0]], "added": ["H 10.70 10.49 14.04", "H 9.59 10.64 12.80", "H 10.82 1.36 12.56", "Cl 0.67 0.80 12.51", "Cl 7.56 10.66 11.88", "Cl 11.44 8.02 11.65", "Cl 7.30 2.06 11.39", "H 10.84 1.29 10.91", "H 9.74 8.11 10.81", "H 4.10 11.41 10.69", "Cl 1.43 11.17 10.27", "Cl 5.08 8.07 10.18"], "others": ["N 10.60 10.64 13.04", "H -1.85 11.59 12.79", "H 11.04 9.84 12.54", "H 10.10 0.06 11.80", "N 10.26 1.08 11.75", "H 9.33 1.56 11.71", "H 4.21 2.23 11.12", "H -0.80 5.80 11.08", "H 7.03 0.16 10.97", "H 8.19 8.80 10.96", "H 2.61 1.73 10.96", "H 5.77 11.34 10.93", "H 0.24 4.56 10.78", "H 8.27 4.36 10.59", "H 0.02 1.43 10.58", "N 3.39 2.20 10.52", "N 4.99 11.88 10.50", "N -0.52 5.10 10.39", "N 8.77 8.21 10.33", "H 9.76 5.00 10.28", "H 8.38 7.26 10.27", "N 8.83 4.87 9.90", "H 12.12 2.73 9.83", "N 12.29 1.73 9.79", "Si 3.52 2.68 8.93", "Si -0.22 5.79 8.86", "O 4.83 3.64 8.84", "O 1.08 6.77 8.82", "O 10.20 9.95 8.82", "O 8.68 0.36 8.78", "Si 5.24 12.25 8.76", "Si 8.94 8.97 8.73", "O 2.20 3.49 8.42", "O 11.34 6.66 8.41", "O 7.60 9.79 8.38", "O -1.59 12.33 8.36", "Si 8.80 4.14 8.36", "Si 1.33 10.48 8.35", "O 6.01 0.40 8.33", "Si 5.02 7.28 8.29", "O 9.67 2.76 8.26", "Si 12.47 1.02 8.26", "O 5.93 5.97 8.25", "O 2.18 9.12 8.25", "O -0.19 10.18 7.92", "O 7.29 3.78 7.90", "O 5.33 10.91 7.88", "O 3.51 6.92 7.87", "Si -1.67 10.81 7.85", "Si 5.81 4.40 7.83", "Si 2.03 7.57 7.82", "O 3.69 1.49 7.81", "O -0.04 4.60 7.76", "Si 9.56 1.25 7.74", "O 9.09 7.76 7.69", "O 11.03 0.61 7.64", "O 1.99 11.59 7.37", "Si 4.72 0.37 7.34", "Si 6.38 9.81 7.33", "Si 1.04 3.48 7.31", "Si 10.17 6.60 7.31", "O 9.45 5.17 7.28", "O 5.63 8.38 7.27", "O 0.32 2.03 7.20"]}, "run_times": ["r²SCAN+rVV10 relaxation of the starting surface in our DFT code, with other functionals' single points, 2 runs (120 atoms): 847 to 1,599 s each on 16 vCPUs (AMD EPYC 9755, Intel Xeon).", "r²SCAN+rVV10 relaxations of a gas in our DFT code, with other functionals' single points, 3 runs (2 to 5 atoms): 71 to 800 s each on 8 vCPUs (AMD EPYC).", "relaxations with the treatment undone, on the learned potential PET-MAD-S (1.6): 92 s on 16 vCPUs (AMD EPYC 9755).", "HSE06 single points in our DFT code, from r²SCAN+rVV10's states, 2 runs (120 to 132 atoms): 45 to 95 s each on one H100.", "basin hopping on the learned potentials PET-MAD-XS and PET-MAD-S (1.6), 5 runs (132 atoms): 3,033 to 3,914 s each on 16 vCPUs (AMD EPYC, Intel Xeon).", "r²SCAN+rVV10 relaxations of a coverage's candidates in our DFT code, with other functionals' single points, 2 runs (132 atoms): 1,092 to 4,779 s each on 16 vCPUs (Intel Xeon, Intel Xeon 6975P-C).", "relaxations with a learned potential, and not DFT, 3 runs (132 atoms): 1 to 5 s each on one shared H100.", "r²SCAN+rVV10 relaxations of the surfaces that products leave behind, in our DFT code, with other functionals' single points (127 atoms): 2,261 s on 16 vCPUs (AMD EPYC 9755)."]}